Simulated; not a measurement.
{"material": "amorphous Ta₅₇Ga₃₁Hf₁₂ oxide", "nominal_atomic_percent": {"Ga": 9.9, "Hf": 3.83, "O": 68.05, "Ta": 18.21}, "how_its_cells_were_made": "The learned potential PET-MAD-S 1.6 cooled 6 melts of about 100 atoms (starting temperature 3900 to 4400 K) at 87 to 97 K/ps, with its pressure corrected to DFT's, to 45% of their starting temperature, and then to 300 K in a few ps. VASP, in r²SCAN+rVV10 without spin, then relaxed each glass's atoms and volume at 0 K. Springs kept the hot anions from pairing. So fast a quench leaves more disorder than a real glass has, and the composition may really crystallise or unmix.", "cells": 6, "density": {"method": "The volume that VASP's r²SCAN+rVV10 gave after the learned potential's quench.", "known_error": "It was 4% from the measured density (root mean square) in 45 oxide glasses and dense films.", "g_per_cm3": 7.2}, "thermal_conductivity": {"method": "Calculated by the harmonic theory of Allen and Feldman, in r²SCAN+rVV10 without spin, by our plane-wave PAW DFT code. That relaxed each cell's atoms again at its volume, to 0.003 eV/Å, and found its force constants by perturbation theory, at 500 eV and Γ. They were interpolated to 4×4×4 wavevectors, with the long-ranged forces of the Born charges. A mode's diffusivity sums its couplings to the others by the heat flux, and we gave that sum's delta function a Gaussian's standard deviation of 1.1 meV, which is four spacings of the lower half of the modes. The modes have Bose–Einstein statistics, and the structure is frozen at every temperature. Anharmonicity, the long free paths of sound waves, any electrons' heat and a film's interfaces are left out.", "known_error": "It usually reads low, and it failed its check on films. For about 55 bulk oxide glasses at room temperature, it gave a median 0.8 of the measured value, and 0.65 to 1.1 for eight in ten. About a quarter of those were measured as diffusivities, which we multiplied by our own heat capacities. For 19 oxide and nitride films the median was 0.8 too, but that range was 0.5 to 1.6, and it predicted the changes between one laboratory's films no better than assuming none. In–Zn and In–Ga–Zn oxides read 0.45 to 0.75, and no oxide of Hf or Zr could be checked. Other temperatures are nearly unchecked, and the cold values can be much lower still, as Si₃N₄'s was at 100 K.", "numerical_tests": "In tests on three to fourteen oxide cells each, other k-points, a higher cutoff or HSE06 moved the value at 300 K by under 2%. Twice the atoms moved Al₂O₃'s by 2%, and SiO₂'s by −1 ± 8%. VASP's force constants, with our own sum, agreed within 3% in two cells.", "cautions": ["Some of these results are doubtful; see the notes after them."], "at_300_k_w_per_m_k": 0.685, "its_standard_error_over_the_cells": 0.02, "by_cell_at_300_k_w_per_m_k": {"1": 0.645, "2": 0.685, "3": 0.663, "4": 0.662, "5": 0.769, "6": 0.685}, "thermal_diffusivity_at_300_k_mm2_per_s": 0.297, "by_temperature_w_per_m_k": {"100 K": 0.357, "150 K": 0.479, "200 K": 0.568, "250 K": 0.635, "300 K": 0.685, "400 K": 0.75, "500 K": 0.788, "600 K": 0.812}, "notes_on_the_results": {"cautions": ["In cell 1, some interpolated modes away from Γ are imaginary, and are left out."]}}, "minimum_thermal_conductivity": {"method": "Cahill and Pohl's formula, for comparison, with the speeds of sound from Voigt's averages of VASP's r²SCAN+rVV10 elastic constants. For those a learned potential proposed how the ions follow a strain.", "known_error": "For about 75 oxides and nitrides, the value at 300 K was a median 1.0 times the measured one, and 0.7 to 1.6 for eight in ten. Such cells' Young's moduli average about a fifth under the measured ones, so the speeds are probably a tenth low.", "longitudinal_and_transverse_speeds_km_per_s": [4.18, 2.33], "at_300_k_w_per_m_k": 0.81, "at_high_temperature_w_per_m_k": 0.88}, "thermodynamics": {"method": "Our harmonic sums over the same r²SCAN+rVV10 modes of our DFT code, at constant volume.", "known_error": "They weren't checked against measurements. They leave out anharmonicity, expansion, the glass transition and the configurational entropy.", "heat_capacity_j_per_g_k": {"100 K": 0.138, "150 K": 0.203, "200 K": 0.253, "250 K": 0.291, "300 K": 0.32, "400 K": 0.358, "500 K": 0.381, "600 K": 0.395}, "vibrational_entropy_at_300_k_j_per_k_and_mole_of_atoms": 20.1, "zero_point_energy_mev_per_atom": 71.4}, "vibrations": {"method": "Our sums over the same harmonic r²SCAN+rVV10 modes and Allen–Feldman diffusivities of our DFT code, with the cells pooled. A participation ratio is 1 where all atoms share a mode's energy equally.", "known_error": "They weren't checked against measurements. In four cells of various glasses, VASP's wavenumbers agreed within about 5 cm⁻¹ (root mean square). So small a cell describes the lowest band poorly, and overstates a localised mode's participation ratio.", "columns": ["per cent of the modes", "their mean diffusivity in mm²/s", "per cent of the conductivity at 300 K", "their mean participation ratio at Γ", "per cent of the infrared intensity at Γ, by the Born charges of every cell"], "by_wavenumber_per_cm": {"0 to 100": [10.5, 0.494, 23.4, 0.25, 0.9], "100 to 200": [18.3, 0.326, 26.1, 0.35, 4.7], "200 to 300": [16.4, 0.269, 17.9, 0.38, 11.6], "300 to 400": [13.0, 0.242, 11.4, 0.33, 15.1], "400 to 500": [11.6, 0.196, 7.1, 0.25, 14.6], "500 to 600": [9.3, 0.214, 5.3, 0.2, 18.6], "600 to 700": [7.3, 0.251, 3.9, 0.19, 17.2], "700 to 800": [5.6, 0.307, 3.0, 0.21, 10.4], "800 to 900": [4.3, 0.25, 1.5, 0.16, 4.0], "900 to 1000": [3.5, 0.119, 0.4, 0.08, 2.9], "1000 to 1100": [0.1, 0.039, 0.0, 0.02, 0.1]}}, "dielectric_response": {"method": "Perturbation theory in r²SCAN+rVV10 by our DFT code, on a shifted 2×2×2 mesh, with the ions' part from the harmonic modes at Γ. One soft mode can dominate that part in a cell, so these are medians over every cell.", "known_error": "These weren't themselves checked against measurements. In 356 oxide cells both constants were a median 2% above those of a method in VASP, whose static constant erred by about 25% against measured oxides. That one was 1.6 to 1.8 times too high for five of nine films with much La or Zr, and only 0.4 to 0.6 of the four highest measured constants, those of Nb₂O₅, SrTa₂O₆, LaLuO₃ and a bismuth borate.", "electronic_dielectric_constant": 4.0, "static_dielectric_constant": 16.0, "mean_born_charges_e": {"Ga": 3.21, "Hf": 5.15, "O": -2.32, "Ta": 5.82}}, "run_times": ["r²SCAN+rVV10 relaxation, perturbation theory with a field and Allen–Feldman sums in our DFT code, 6 runs (97 to 101 atoms): 559 to 685 s each on 16 vCPUs (AMD EPYC)."]}